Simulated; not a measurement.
{"formula": "C3H4N6O2", "space_group": "P2_1/c", "property": "refractive index and optical absorption", "method": {"name": "r²SCAN+rVV10 by independent particles, moved to HSE06's gap, without excitons, local fields, phonons or spin–orbit coupling", "program": "dft", "known_error": "In our tests on three crystals of molecules or rare-gas atoms the refractive index was 6 to 9% too high, partly because their relaxed cells are denser than the measured ones."}, "notes": ["Local fields, which are strong in a molecule or a molecular ion, would lower the index most along its bonds, and can halve the birefringence, though they hardly changed a carbonate's.", "The onsets rest on HSE06's gap, which is too narrow in such crystals, and leave out excitons, which lower a real edge and so take back much of that error, or reverse it. In our two tests, that gap lay 0.3 and 0.4 eV above the measured edge of absorption.", "Coordinates of k are in the reciprocal axes of the conventional cell.", "The remaining notes are on the crystal's structure and ground state.", "In a crystal of molecules, the gap in r²SCAN+rVV10 was typically 35 to 45% narrower than by G₀W₀ in our tests."], "structure": {"cell": {"a": 6.085, "b": 8.734, "c": 10.895, "beta": 98.51}, "sites": [["C", "4e", 0.0111, 0.1671, 0.4254], ["C", "4e", 0.3103, 0.6826, 0.5754], ["C", "4e", 0.3586, 0.687, 0.1728], ["H", "4e", 0.3182, 0.5697, 0.6177], ["H", "4e", 0.4193, 0.6881, 0.5048], ["H", "4e", 0.4193, 0.7299, 0.2652], ["H", "4e", 0.4757, 0.6036, 0.1453], ["O", "4e", 0.076, 0.575, 0.7857], ["O", "4e", 0.2606, 0.0514, 0.8169], ["N", "4e", 0.0818, 0.717, 0.5217], ["N", "4e", 0.0662, 0.1611, 0.0695], ["N", "4e", 0.1061, 0.013, 0.7376], ["N", "4e", 0.1393, 0.6126, 0.1705], ["N", "4e", 0.2154, 0.1441, 0.4809], ["N", "4e", 0.2428, 0.2555, 0.5704]], "relaxed_in": "r²SCAN+rVV10", "starting_structure": "a measured one from the Crystallography Open Database"}, "values": {"refractive_index_at_long_wavelengths": 1.76, "electronic_permittivity": 3.08, "refractive_index_at_589_nm": 1.8, "refractive_index_at_589_nm_by_polarisation": {"at 32° from c": 1.66, "along b": 1.78, "at 40° from a": 1.93}, "birefringence_at_long_wavelengths": 0.258, "birefringence_at_589_nm": 0.27, "abbe_number": 25, "onset_of_direct_absorption_at_1_per_μm_eV": 4.59, "onset_above_band_gap_eV": 0.0, "onset_of_direct_absorption_at_10_per_μm_eV": 4.64, "direct_absorption_at_589_nm_per_μm": 0, "efficiency_of_an_ideal_solar_cell_0.5_μm_thick_by_direct_absorption_percent": 0.0}, "ground_state": {"method": "r²SCAN+rVV10", "program": "dft", "energy_above_hull_meV_per_atom": 554, "magnetic_order": "none"}, "notes_on_the_results": {"notes": ["Every transition is moved up by 0.99 eV, which makes the least direct gap 4.59 eV, as in HSE06. That is also its band gap.", "The transition across r²SCAN+rVV10's least direct gap, at a point near k = (0, 0.39, 0), is weak: its Kane energy 2|p|²/m is 0.26 eV, as a mean over polarisations. Several states lie at each end, and the Kane energy is summed over those at one end. The first transition at that point whose mean Kane energy is 1 eV or more lies 0.09 eV higher. But absorption is strong just above that gap, so the transition across the least direct gap doesn't describe the edge.", "Some polarisation reaches 1 per μm at 4.59 eV, and at 4.68 eV all of them do, a spread of 0.08 eV. The first polarisation lies along b and the last nearly perpendicular to the bc plane, 90° apart.", "Up to 12 eV, the mean ε₂, smoothed by 0.1 eV, has 6 peaks, of which the lowest in energy and the most prominent are 5.6 at 4.8 eV, 3.1 at 6.5 eV, 1.9 at 7.7 eV and 1.8 at 9.0 eV.", "The remaining notes are on the crystal's structure and ground state.", "Its volume ends 7% smaller and its cell's c ends 6% shorter than in the measured structure from which it began. The calculation leaves out thermal and zero-point expansion."]}, "run_times": {"this_property": ["HSE06 single point with band energies (60 atoms, 12 k-points, bands at 7 k-points): 47 s on 16 vCPUs (Intel Xeon).", "r²SCAN+rVV10 single point with independent-particle optics (60 atoms, 36 k-points, 257 bands, k·p interpolation between the k-points): 66 s on 16 vCPUs (Intel Xeon).", "r²SCAN+rVV10 single point with independent-particle optics (60 atoms, 36 k-points, 1 k-point for the optics, 90 empty bands): 33 s on 16 vCPUs (Intel Xeon).", "Together these used 39 vCPU-minutes."]}}